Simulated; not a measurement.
{"formula": "C22H30FeO4", "space_group": "P-1", "property": "orbital make-up of the electronic states", "method": {"name": "r²SCAN+rVV10, with Löwdin's projections of the states", "program": "our DFT code", "known_error": "In our tests on 61 crystals, our DFT code and VASP agreed within 0.05 eV on a centre and 1 point on a share nine times in ten, but another choice of orbitals often changes a share by 10 to 60% of itself, and typically moves a centre by 0.1 eV, or by 0.3 for an early metal's d and 0.7 for a metal's p."}, "notes": ["Our DFT code projects the states on free atoms' orbitals, made orthogonal by Löwdin's method, and our own script averages over energy, so counts and shares are approximate.", "A shell's centre is the mean energy of the middle 80% of its filled states, over all its element's atoms, and its marks are the means around their 10% and 90% points. Its count includes its share of the bonds, so a formally empty shell has one too.", "What a shell has below the lowest energy that is counted, as in the 2s bands of N, O and F, is left out, so its count can be short.", "Energies are from the valence-band top, and states are counted down to −12 eV. A shell may have gaps between its marks, so its centre is a mean and needn't be a level. Weight in a distant band can pull a mark far out, and the centre too.", "The shares of the highest filled and the lowest empty state are means over any states that are degenerate with them. Those within 0.3 eV can differ, since a flatter band nearby can outweigh that state.", "The rest of the states lies in shells that aren't named, such as most elements' outer s, or in no orbital, as between the atoms. Most metals' empty p shells aren't projected on, so their neighbours' counts and shares take in part of that weight.", "The remaining notes are on the crystal's structure and ground state.", "In a crystal of molecules, the gap in r²SCAN+rVV10 was typically 35 to 45% narrower than by G₀W₀ in our tests."], "values": {"filled_shells": {"Fe 3d": {"electrons_per_atom": 6.7, "centre_eV": -0.59, "lower_mark_eV": -3.5, "upper_mark_eV": 0.0}, "H 1s": {"electrons_per_atom": 0.7, "centre_eV": -6.05, "lower_mark_eV": -9.7, "upper_mark_eV": -3.8}, "C 2p": {"electrons_per_atom": 2.8, "centre_eV": -5.59, "lower_mark_eV": -9.1, "upper_mark_eV": -2.5}, "O 2p": {"electrons_per_atom": 4.4, "centre_eV": -4.93, "lower_mark_eV": -8.5, "upper_mark_eV": -2.1}}, "shares_within_0.3_eV_of_the_valence_band_top_percent": {"Fe 3d": 81, "C 2p": 17, "the rest": 1}, "shares_within_0.3_eV_of_the_conduction_band_bottom_percent": {"Fe 3d": 54, "C 2p": 39, "H 1s": 2, "O 2p": 1, "the rest": 4}, "shares_of_the_highest_filled_state_percent": {"Fe 3d": 82, "C 2p": 17, "the rest": 1}, "shares_of_the_lowest_empty_state_percent": {"Fe 3d": 53, "C 2p": 37, "H 1s": 4, "the rest": 6}}, "structure": {"cell": {"a": 6.118, "b": 8.03, "c": 10.168, "alpha": 84.14, "beta": 76.04, "gamma": 82.69}, "sites": [["Fe", "1a", 0, 0, 0], ["H", "2i", 0.0627, 0.7859, 0.2262], ["H", "2i", 0.0568, 0.6093, 0.694], ["H", "2i", 0.0564, 0.1177, 0.4075], ["H", "2i", 0.1034, 0.4277, 0.8024], ["H", "2i", 0.1514, 0.1941, 0.541], ["H", "2i", 0.1915, 0.2861, 0.0359], ["H", "2i", 0.24, 0.4333, 0.6275], ["H", "2i", 0.235, 0.586, 0.9633], ["H", "2i", 0.3096, 0.0196, 0.4544], ["H", "2i", 0.3003, 0.5265, 0.1969], ["H", "2i", 0.3398, 0.0279, 0.7599], ["H", "2i", 0.3919, 0.9788, 0.1016], ["H", "2i", 0.3736, 0.6374, 0.3202], ["H", "2i", 0.4546, 0.7162, 0.9015], ["H", "2i", 0.4808, 0.339, 0.8523], ["C", "2i", 0.0376, 0.9162, 0.1898], ["C", "2i", 0.1067, 0.1801, 0.0889], ["C", "2i", 0.1333, 0.8206, 0.8665], ["C", "2i", 0.1752, 0.9849, 0.8034], ["C", "2i", 0.183, 0.5085, 0.7154], ["C", "2i", 0.2121, 0.0182, 0.1233], ["C", "2i", 0.2036, 0.1378, 0.4438], ["C", "2i", 0.3057, 0.6742, 0.8788], ["C", "2i", 0.3833, 0.5754, 0.7491], ["C", "2i", 0.4401, 0.5712, 0.2277], ["C", "2i", 0.4929, 0.6942, 0.6324], ["O", "2i", 0.3242, 0.2522, 0.3419], ["O", "2i", 0.4271, 0.7371, 0.5295]], "relaxed_in": "r²SCAN+rVV10", "starting_structure": "a measured one from the Crystallography Open Database"}, "ground_state": {"method": "r²SCAN+rVV10", "program": "our DFT code", "energy_above_hull_meV_per_atom": 149, "magnetic_order": "none"}, "notes_on_the_results": {"notes": ["The remaining notes are on the crystal's structure and ground state.", "Its volume ends 8% smaller than in the measured structure from which it began. The calculation leaves out thermal and zero-point expansion."]}, "run_times": {"this_property": ["Our DFT code, r²SCAN+rVV10 single point with density of states (57 atoms, 60 k-points, 420-point k-mesh for the density of states): 55 s on 16 vCPUs (AMD EPYC)."]}}